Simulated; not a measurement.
{"formula": "Ge4SeS3", "space_group": "P-1", "property": "a calculation that gave no result", "of": {"calculation": "a search for hops corrected by DFT", "settings": {"ion": "Ge", "by": "vacancy", "directions": 3}}, "method": {"name": "a search for hops corrected by DFT, for the crystal as relaxed in r²SCAN+rVV10", "program": "UPET 0.3.1, and the DFT code"}, "notes": ["The remaining notes are on the crystal's structure and ground state.", "The gap in r²SCAN+rVV10 is typically 20 to 30% too narrow, by our tests."], "structure": {"cell": {"a": 5.772, "b": 5.772, "c": 11.264, "alpha": 101.97, "beta": 101.65, "gamma": 101.43}, "sites": [["Ge", "2i", 0.114, 0.2517, 0.117], ["Ge", "2i", 0.2436, 0.624, 0.6295], ["Ge", "2i", 0.2426, 0.8628, 0.3712], ["Ge", "2i", 0.3783, 0.2492, 0.8776], ["Se", "2i", 0.2989, 0.2984, 0.3498], ["S", "2i", 0.194, 0.2135, 0.6569], ["S", "2i", 0.2077, 0.6945, 0.1495], ["S", "2i", 0.2967, 0.8087, 0.8512]], "relaxed_in": "r²SCAN+rVV10", "starting_structure": "an ordered model of a disordered alloy, made by putting other elements into a structure from the Materials Project or the Crystallography Open Database and relaxing it with the learned potential PET-OMat"}, "ground_state": {"method": "r²SCAN+rVV10", "program": "dft", "energy_above_hull_meV_per_atom": 27, "magnetic_order": "none"}, "notes_on_the_results": {"notes": ["No barrier is given for Ge by vacancies in all three directions, since DFT didn't settle the saddle in 10 steps from the learned potential's structure. The search ran in the learned potential PET-OMat, in a supercell of 64 atoms that repeats every 11.5 Å, with the crystal's lattice held. The vacancy is made by removing Ge²⁺, against a uniform background charge. Ge has covalent bonds here, so a real vacancy may take a lower charge. As the potential relaxes it in this supercell, without DFT, the vacancy is lowest at Ge3. It is 0.01 eV higher at Ge4, 0.02 eV higher at Ge1 and 0.03 eV higher at Ge2. In r²SCAN+rVV10, Ge4 is the lowest, and Ge1 is 0.02 eV higher, Ge2 is 0.02 eV higher and Ge3 is 0.03 eV higher. Energies are counted from the vacancy's lowest form, and the potential's values, in the same supercell, are in brackets. Those come from structures that the potential relaxed and DFT didn't. The vacancy's hops calculated in r²SCAN+rVV10 are one from Ge2 to Ge3, of 3.55 Å along [110], with its saddle at 0.95 eV (0.79); one from Ge4 to Ge1, of 3.35 Å along [1 0 −1], at 1.05 eV (0.95); one from Ge2 to Ge3, of 3.47 Å along [0 1 −1], at 1.13 eV (1.01); one from Ge4 to Ge3, of 3.92 Å, at 1.62 eV (0.97); one from Ge4 to Ge2, of 3.92 Å, at 1.81 eV (1.09). DFT's steps broke off before they had settled the saddle at 1.62 eV, so that energy is only the last step's, and is no result. The potential's own energies, on structures that it relaxed and DFT didn't, give 1.09 eV in this supercell. DFT has no energy for the saddle that limits the path, and each figure that it has comes from a run that broke down, so it is no result. Within one search, any second potential only recalculates the energies, with no atom moved, and its figures aren't given here."]}, "run_times": {"this_calculation": ["The learned potential PET-MAD, relaxations and nudged elastic bands for a vacancy's hops (63 atoms, at least 22 paths, minima and saddles relaxed again with 319 atoms): 46 min on 16 vCPUs (Intel Xeon).", "The learned potential PET-OMat, relaxations and nudged elastic bands for a vacancy's hops (63 atoms, at least 23 paths, minima and saddles relaxed again with 319 atoms): 27 min on 16 vCPUs (AMD EPYC).", "The learned potential PET-OMat, finite-difference Hessian to precondition DFT's steps, 9 runs (63 atoms): 25 to 27 s each on 4 vCPUs (Intel Xeon), summing to 4.0 min.", "r²SCAN+rVV10 single point, 36 runs (63 atoms, 1 k-point, charged cell): 16 to 33 s each on 4 vCPUs (AMD EPYC), summing to 14 min.", "Together these used 21 vCPU-hours."]}}